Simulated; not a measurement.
{"formula": "BaAuF4", "space_group": "I4/mcm", "property": "Mössbauer parameters", "of": {"nucleus": "197Au"}, "method": {"name": "r²SCAN", "program": "dft", "known_error": "Those of linear gold(I) were 11 to 38% too small, and those of square-planar gold(III) up to 1.9 mm/s off, most of all where the measured one is near zero. These runs use the DFT code's usual PAW data, as the ground state did."}, "notes": ["The hyperfine field rests on the calculated magnetic order, leaves out its orbital and dipolar parts, which can be as large, and isn't given as a value. It has hardly been tested at this nucleus, and may be several times off.", "Spin–orbit coupling is left out, which can move the gradients at and beside Au. In our tests it moved some heavy elements' by next to nothing, and Bi's in Bi₂Se₃ by over half.", "The gradients are those of the magnetic state, whose order, uneven filling of the orbitals or slight distortion can give a site a gradient or an asymmetry that the structure's symmetry forbids.", "The line was fitted to shifts from −1.47 to +2.45 mm/s, so one outside that range may be further off.", "The remaining notes are on the crystal's structure and ground state.", "With spin–orbit coupling a gap in r²SCAN is usually too narrow, so it needn't be nearer the real one than the gap without.", "r²SCAN can choose the wrong magnetic order, or give one to a crystal that really has none."], "caution": "The crystal's structure or ground state is in some doubt; see the notes after the results.", "values": {"sites": {"Au": {"isomer_shift_mm_per_s": null, "quadrupole_splitting_mm_per_s": 0.3, "Vzz_1e21_V_per_m2": 2.77, "asymmetry": 0.34, "Vzz_axis": "at right angles to c", "contact_hyperfine_field_T": null}}}, "structure": {"cell": {"a": 6.178, "c": 11.395}, "sites": [["Ba", "4a", 0, 0, 0.25], ["Au", "4d", 0, 0.5, 0], ["F", "16l", 0.1732, 0.6732, 0.1288]], "relaxed_in": "r²SCAN", "starting_structure": "a calculated one from the Alexandria database"}, "ground_state": {"method": "r²SCAN", "program": "dft", "energy_above_hull_meV_per_atom": 71, "magnetic_order": "antiferromagnetic"}, "notes_on_the_results": {"notes": ["The parameters are for atoms at rest. Velocities are for the γ ray of 77.3 keV. The splitting has the sign of eQVzz, for the ground level's tabulated quadrupole moment Q of +547 mb (Stone, IAEA, INDC(NDS)-0833, 2021).", "At Au the isomer shift comes out as −4.24 mm/s.", "At Au the calculation gives a contact hyperfine field of size 177.6 T.", "By Löwdin's projections in the DFT code, Au's d orbitals hold 9.23 electrons, and dxy + dx²−y² − (dxz + dyz)/2 − dz² is −0.53, with z along the axis of Vzz. These counts move charge from anions to cations, so they compare only between sites with like neighbours, and to about 0.03 electron. A positive imbalance makes Vzz more positive, but uneven p orbitals, which aren't counted, often outweigh it.", "The isomer shift is against a source in Pt, from the density at the nucleus by a straight line that is fitted to the measured shifts of 12 sites. It misses those by nearly a fifth of their range, so the shift isn't given as a value.", "The remaining notes are on the crystal's structure and ground state.", "Without a U, the gap in r²SCAN of a compound with moments on an open d shell can be several times too narrow."]}, "run_times": {"this_property": ["r²SCAN single point with electric field gradients (24 atoms, 100 k-points, spin-polarised): 63 s on 4 vCPUs (Intel Xeon).", "r²SCAN single point (24 atoms, 100 k-points, spin-polarised): 26 s on 16 vCPUs (AMD EPYC).", "Together these used 11 vCPU-minutes."]}}